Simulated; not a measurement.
{"material": "amorphous Zn₄₂Sn₃₁Zr₂₂In₅ oxide", "nominal_atomic_percent": {"In": 1.96, "O": 60.86, "Sn": 12.13, "Zn": 16.44, "Zr": 8.61}, "how_its_cells_were_made": "The learned potential PET-MAD-S 1.6 cooled 6 melts of about 99 atoms (starting temperature 3500 to 4000 K) at 77 to 88 K/ps, with its pressure corrected to DFT's, to 45% of their starting temperature, and then to 300 K in a few ps. VASP, in r²SCAN+rVV10 without spin, then relaxed each glass's atoms and volume at 0 K. Springs kept the hot anions from pairing. So fast a quench leaves more disorder than a real glass has, and the composition may really crystallise or unmix.", "cell": "Number 2 of 6. One cell's values scatter about the glass's.", "atoms_in_the_cell": {"In": 2, "O": 59, "Sn": 12, "Zn": 16, "Zr": 8}, "structure": {"method": "A learned potential's quench, last relaxed in r²SCAN+rVV10 by our DFT code.", "cubic_cell_side_angstrom": 10.58, "positions_angstrom": {"In": [[4.36, 8.58, 5.2], [10.54, 0.96, 2.57]], "O": [[8.6, 8.97, 6.05], [1.38, 8.56, 8.76], [6.78, 6.04, 9.01], [0.21, 8.06, 2.81], [1.35, 10.25, 3.69], [3.61, 5.54, 9.33], [10.46, 5.75, 4.02], [7.44, 0.46, 9.6], [8.88, 5.03, 0.18], [8.09, 1.04, 6.9], [1.86, 9.84, 0.74], [5.46, 2.34, 8.81], [0.53, 1.59, 9.81], [2.7, 1.72, 5.4], [3.41, 7.54, 6.94], [6.44, 6.62, 1.34], [9.39, 2.37, 1.34], [9.65, 10.15, 1.12], [4.64, 8.81, 9.62], [8.86, 2.66, 8.91], [3.38, 4.64, 1.71], [3.22, 10.04, 6.43], [0.57, 4.59, 1.42], [0.26, 2.73, 4.12], [3.12, 2.94, 10.5], [10.29, 3.75, 6.42], [7.15, 1.2, 2.24], [4.67, 2.0, 3.25], [2.7, 7.42, 4.18], [1.88, 1.81, 1.98], [8.24, 7.89, 3.07], [6.3, 3.46, 0.86], [9.65, 9.61, 8.83], [5.13, 5.31, 6.55], [1.58, 5.46, 6.55], [7.96, 2.88, 4.4], [6.07, 8.13, 6.62], [3.84, 9.81, 3.14], [5.58, 4.68, 3.46], [8.4, 4.98, 2.78], [5.28, 7.22, 3.95], [3.07, 3.37, 7.33], [0.23, 0.98, 6.65], [7.77, 6.12, 5.13], [9.21, 0.15, 3.97], [5.66, 2.28, 6.2], [0.48, 8.46, 5.68], [3.56, 7.26, 1.75], [5.9, 10.16, 4.68], [0.81, 4.58, 9.33], [9.16, 7.61, 0.39], [1.11, 7.13, 0.74], [4.47, 0.94, 0.83], [5.51, 0.01, 7.65], [6.17, 9.48, 1.11], [2.59, 4.43, 4.27], [7.73, 4.29, 6.83], [3.29, 0.5, 8.9], [9.27, 6.62, 7.67]], "Sn": [[9.59, 8.82, 4.29], [2.36, 1.11, 0.07], [3.2, 9.02, 8.25], [3.38, 5.61, 7.36], [7.11, 2.65, 7.69], [6.93, 9.93, 6.38], [10.15, 3.5, 10.43], [9.76, 0.93, 8.34], [1.57, 3.38, 5.7], [6.91, 6.32, 3.28], [5.59, 0.12, 2.69], [4.5, 3.0, 1.48]], "Zn": [[7.96, 8.8, 1.35], [1.17, 6.71, 5.11], [10.54, 5.18, 7.75], [1.53, 3.66, 2.76], [10.08, 8.37, 7.37], [5.92, 3.12, 4.52], [9.36, 1.58, 5.27], [2.87, 1.0, 3.57], [5.06, 7.77, 0.65], [8.23, 0.88, 0.67], [6.81, 5.14, 0.15], [4.16, 3.7, 9.13], [1.38, 10.32, 5.67], [7.76, 3.11, 2.31], [8.65, 6.5, 9.47], [2.11, 5.49, 0.1]], "Zr": [[10.01, 6.21, 1.94], [0.2, 8.82, 10.47], [3.83, 5.84, 3.31], [2.19, 8.58, 2.44], [6.83, 6.24, 7.01], [9.02, 4.51, 4.93], [5.55, 0.13, 9.78], [4.02, 1.46, 6.99]]}}, "density": {"method": "The volume that VASP's r²SCAN+rVV10 gave after the learned potential's quench.", "known_error": "It was 4% from the measured density (root mean square) in 45 oxide glasses and dense films.", "g_per_cm3": 6.13}, "thermal_conductivity": {"method": "Calculated by the harmonic theory of Allen and Feldman, in r²SCAN+rVV10 without spin, by our plane-wave PAW DFT code. That relaxed the cell's atoms again at its volume, to 0.003 eV/Å, and found its force constants by perturbation theory, at 500 eV and Γ. They were interpolated to 4×4×4 wavevectors, with the long-ranged forces of the Born charges. A mode's diffusivity sums its couplings to the others by the heat flux, and we gave that sum's delta function a Gaussian's standard deviation of 1.1 meV, which is four spacings of the lower half of the modes. The modes have Bose–Einstein statistics, and the structure is frozen at every temperature. Anharmonicity, the long free paths of sound waves, any electrons' heat and a film's interfaces are left out.", "known_error": "It usually reads low, and it failed its check on films. For about 55 bulk oxide glasses at room temperature, it gave a median 0.8 of the measured value, and 0.65 to 1.1 for eight in ten. About a quarter of those were measured as diffusivities, which we multiplied by our own heat capacities. For 19 oxide and nitride films the median was 0.8 too, but that range was 0.5 to 1.6, and it predicted the changes between one laboratory's films no better than assuming none. In–Zn and In–Ga–Zn oxides read 0.45 to 0.75, and no oxide of Hf or Zr could be checked. Other temperatures are nearly unchecked, and the cold values can be much lower still, as Si₃N₄'s was at 100 K.", "at_300_k_w_per_m_k": 0.88, "along_x_y_and_z_at_300_k_w_per_m_k": [0.856, 0.892, 0.893], "by_temperature_w_per_m_k": {"100 K": 0.477, "150 K": 0.639, "200 K": 0.75, "250 K": 0.827, "300 K": 0.88, "400 K": 0.945, "500 K": 0.98, "600 K": 1.0}}, "dielectric_response": {"method": "Perturbation theory in r²SCAN+rVV10 by our DFT code, on a shifted 2×2×2 mesh, with the ions' part from the harmonic modes at Γ. One soft mode can dominate that part in a cell.", "known_error": "These weren't themselves checked against measurements. In 356 oxide cells both constants were a median 2% above those of a method in VASP, whose static constant erred by about 25% against measured oxides. That one was 1.6 to 1.8 times too high for five of nine films with much La or Zr, and only 0.4 to 0.6 of the four highest measured constants, those of Nb₂O₅, SrTa₂O₆, LaLuO₃ and a bismuth borate.", "electronic_dielectric_constant": 4.38, "static_dielectric_constant": 17.1, "mean_born_charges_e": {"In": 3.48, "O": -2.21, "Sn": 4.08, "Zn": 2.21, "Zr": 4.89}}, "run_times": ["r²SCAN+rVV10 relaxation, perturbation theory with a field and Allen–Feldman sums in our DFT code (97 atoms): 512 s on 16 vCPUs (AMD EPYC)."]}